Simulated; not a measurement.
{"formula": "MgAg4Al3", "space_group": "C2/m", "property": "orbital make-up of the electronic states", "method": {"name": "r²SCAN, with Löwdin's projections of the states", "program": "our DFT code", "known_error": "In our tests on 61 crystals, our DFT code and VASP agreed within 0.05 eV on a centre and 1 point on a share nine times in ten, but another choice of orbitals often changes a share by 10 to 60% of itself, and typically moves a centre by 0.1 eV, or by 0.3 for an early metal's d and 0.7 for a metal's p."}, "notes": ["Our DFT code projects the states on free atoms' orbitals, made orthogonal by Löwdin's method, and our own script averages over energy, so counts and shares are approximate.", "A shell's centre is the mean energy of the middle 80% of its filled states, over all its element's atoms, and its marks are the means around their 10% and 90% points. Its count includes its share of the bonds, so a formally empty shell has one too.", "Energies are from the Fermi level, and states are counted down to −12 eV, or −17 for Al 3p. A shell may have gaps between its marks, so its centre is a mean and needn't be a level. Weight in a distant band can pull a mark far out, and the centre too.", "Densities of states are of both spins, and are converged to about 5%, except beside narrow peaks and in dips. Those at the Fermi level are averaged over about 0.1 eV, so beside a steep edge they take in its tail."], "caution": "Some of these results are doubtful; see the notes after them.", "values": {"filled_shells": {"Ag 4d": {"electrons_per_atom": 9.8, "centre_eV": -6.03, "lower_mark_eV": -7.1, "upper_mark_eV": -4.9}, "Al 3p": {"electrons_per_atom": 2.7, "centre_eV": -3.9, "lower_mark_eV": -7.7, "upper_mark_eV": -0.9}}, "states_at_the_fermi_level_per_eV_per_atom": 0.18, "mean_states_per_eV_per_atom_in_ranges_from_the_fermi_level": {"−1.5 to 0 eV": 0.24, "−0.3 to 0 eV": 0.18, "0 to 0.3 eV": 0.19, "0 to 1.5 eV": 0.29}, "shares_at_the_fermi_level_percent": {"Al 3p": 49, "Ag 4d": 9, "the rest": 42}, "states_at_the_fermi_level_per_eV_per_atom_of_its_element": {"Ag 4d": 0.033, "Al 3p": 0.24}}, "structure": {"cell": {"a": 12.814, "b": 4.53, "c": 4.987, "beta": 111.35}, "sites": [["Mg", "2a", 0, 0, 0], ["Ag", "4i", 0.1253, 0, 0.58], ["Ag", "4i", 0.3657, 0, 0.8023], ["Al", "2d", 0, 0.5, 0.5], ["Al", "4i", 0.2543, 0, 0.182]], "relaxed_in": "r²SCAN", "starting_structure": "a calculated one from the Alexandria database"}, "ground_state": {"method": "r²SCAN", "program": "our DFT code", "energy_above_hull_meV_per_atom": 39, "magnetic_order": "none"}, "notes_on_the_results": {"notes": ["Within 1.5 eV of the Fermi level the density of states, per eV and atom and averaged over about 0.1 eV, is highest (0.40) at the upper end of that range. Within 1.5 eV of the Fermi level it is lowest (0.18) at −0.25 eV.", "The rest of the states lies in shells that aren't named, such as most elements' outer s, or in no orbital, as between the atoms. At the Fermi level it is so large that the named shells are a poor description. Most metals' empty p shells aren't projected on, so their neighbours' counts and shares take in part of that weight."]}, "run_times": {"this_property": ["Our DFT code, r²SCAN single point with density of states (8 atoms, 648 k-points, 3,584-point k-mesh for the density of states): 44 s on 16 vCPUs (AMD EPYC)."]}}